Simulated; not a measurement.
{"formula": "K3PaNb2O9", "space_group": "P-3m1", "property": "spin–orbit splittings at the band edges", "method": {"name": "r²SCAN with spin–orbit coupling", "program": "dft", "known_error": "In our tests on 11 semiconductors with no atom heavier than tellurium, r²SCAN's split-off energies were typically 5% under the measured ones (in Carrier and Wei, arXiv:cond-mat/0403409), while its gaps are usually too narrow, and its spin splittings have had only one test against measurement (Sakano et al., arXiv:1205.3005)."}, "notes": ["The bands, and so the gap, were made self-consistent with spin–orbit coupling, with no atom moved.", "The crystal has an inversion, which with time reversal keeps every level twofold, so no band's spins are split.", "The remaining notes are on the crystal's structure and ground state.", "Few compounds of Pa have been made, so a missing competing phase is likelier than usual.", "Where empty 5f levels set the gap, that in r²SCAN can be far narrower than a hybrid functional's, and we haven't tested it against measurement."], "caution": "Some of these results are doubtful; see the notes after them.", "structure": {"cell": {"a": 5.813, "c": 7.146}, "sites": [["K", "1a", 0, 0, 0], ["K", "2d", "1/3", "2/3", 0.3293], ["Pa", "1b", 0, 0, 0.5], ["Nb", "2d", "1/3", "2/3", 0.8439], ["O", "3e", 0.5, 0, 0], ["O", "6i", 0.1743, 0.8257, 0.6789]], "relaxed_in": "r²SCAN", "starting_structure": "a calculated one from the Alexandria database"}, "values": {"r²SCAN_gap_without_the_coupling_eV": 2.75, "r²SCAN_gap_with_the_coupling_eV": 2.7, "valence_top_at": "A", "conduction_bottom_at": "Γ", "valence_spin_splitting_meV": 0, "valence_spin_splitting_coefficient_α_eV_Å": 0, "conduction_spin_splitting_meV": 0, "conduction_spin_splitting_coefficient_α_eV_Å": 0}, "ground_state": {"method": "r²SCAN", "program": "dft", "energy_above_hull_meV_per_atom": 18, "magnetic_order": "none"}, "notes_on_the_results": {"notes": ["Without the coupling, the valence edge at A has three levels within 1.0 meV. With it, the second pair of levels there lies under 1 meV lower than the first, and the third 18 meV lower. The closest fit to one threefold level has a split-off energy of 18 meV. That doesn't count as a value, since unrelated levels can fit so small an energy by chance.", "Without the coupling, the conduction edge at Γ has three levels within 20 meV. With it, the second pair of levels there lies 14 meV higher than the first, and the third 155 meV higher. The closest fit to one threefold level has a split-off energy of 147 meV, with the reverse of the coupling's sign in p orbitals. That doesn't count as a value, since they may be unrelated f levels of Pa."]}, "run_times": {"this_property": ["r²SCAN+SOC single point with band energies (15 atoms, 4×4×4 k-mesh, with a search for the band edges over many further k-points): 15 s on 16 vCPUs (Intel Xeon)."]}}